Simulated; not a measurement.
{"formula": "DyOs2Si2", "space_group": "I4/mmm", "property": "a calculation that gave no result", "of": {"calculation": "a search for hops in a learned potential", "settings": {"ion": "Os", "by": "interstitial"}}, "method": {"name": "a search for hops in a learned potential, for the crystal as relaxed in r²SCAN", "program": "UPET 0.3.1, and our DFT code"}, "notes": ["The remaining notes are on the crystal's structure and ground state.", "Dy is calculated as trivalent, with its 4f electrons held in the core, so their moment and levels are left out. Its PAW file is pslibrary's, regenerated with an added f projector that was set by agreement with VASP.", "The ground state's values with spin–orbit coupling are our DFT code's without it, plus the changes that VASP finds in r²SCAN, since our DFT code can't add it with our PAW files that hold 4f electrons in the core."], "structure": {"cell": {"a": 4.157, "c": 9.605}, "sites": [["Dy", "2a", 0, 0, 0], ["Os", "4d", 0, 0.5, 0.25], ["Si", "4e", 0, 0, 0.3711]], "relaxed_in": "r²SCAN", "starting_structure": "a calculated one from the Materials Project"}, "ground_state": {"method": "r²SCAN", "program": "our DFT code", "energy_above_hull_meV_per_atom": 0, "magnetic_order_without_4f_moments": "none"}, "notes_on_the_results": {"notes": ["No barrier is given for interstitial Os, since the search in the learned potential failed to reach the saddle of a hop that may decide the barrier. So DFT had no sound path to calculate. The search ran in the learned potential PET-OMat, in a supercell of 45 atoms that repeats every 9.6 Å, with the crystal's lattice held. The interstitial and its saddles were then relaxed again in a cell of 270 atoms (16.9 Å), whose energies are given. The interstitial can rest in several forms. Form A is at (0.00, 0.50, 0.50), with 4 Si at 2.42 Å, 2 Dy at 2.56 Å and 2 Os at 2.65 Å. Form B, which is 0.32 eV higher, is at (0.00, 0.00, 0.39), with 2 Si at 2.35 Å and 4 Os at 2.46 to 2.59 Å (1 atom of Si has moved 2.4 Å). Energies are counted from the interstitial's lowest form. The interstitial's lowest hops are one from form A to form A, of 2.93 Å along ⟨110⟩, with its saddle at 0.52 eV (0.82 in the smaller cell); one from form A to form A, in which 2 atoms move together, by 2.40 and 2.40 Å, at 1.74 eV. Of 14 candidate hops, 3 were followed to a saddle, and 1 of those proved to be several hops in a row. The search dropped 3 of the 14 beforehand, for lying over about 5 eV halfway or for sliding to another resting place. As the potential relaxes them, without DFT, the hops that it followed to a saddle cross the crystal in the ab plane at 0.52 eV, which fails a check and may be far off. That figure doesn't count as a value. Halfway along, and roughly relaxed by the potential in the smaller cell, one hop whose saddle wasn't reached lies at 0.55 eV. The search broke down there, so that is no result. Every barrier, place, length and energy here, but the perfect crystal's, comes from structures that the learned potential relaxed and DFT didn't. Fixed settings of the search for hops, unless a run says otherwise: BFGS relaxes the defect's forms to 0.015 eV/Å or for 150 steps, whichever comes first. Each hop is first relaxed halfway along, in up to 5 of the roomiest ways past the atoms in between. Only hops that may bear on a barrier, and a few more, get a band, by one of those ways. Another way gets one only if its middle lies below that band's top, so a lower way can be missed. A band starts with 5 to 9 images between its ends, and has springs of 1 eV/Å² and the improved tangent. FIRE moves it to 0.3 eV/Å or for 25 steps, and then, with its top image climbing and looser limits for the others, to 0.04 eV/Å or for 80 steps. A band that passes a resting place is split there. A top image that hasn't settled is then moved on its own, by BFGS. A hop is given up if its ends relax to other places, if over 0.12 eV/Å is left on its top image, or if an atom jumps over 2.2 Å between images. In a larger cell BFGS relaxes each form and saddle to 0.01 eV/Å or for 110 steps, with a saddle kept from moving along its unstable mode, or along its band if none is found. It counts as lost there if its fastest atom's distance to one of its 4 nearest neighbours changes by over 0.3 Å. Any band still running 120 minutes into the search is stopped, and so is any relaxation at 180 minutes. Fixed settings of the denser bands in PET-OMat: up to 12 hops that still have no saddle, and may decide the easiest path or the barrier that was asked for, get such bands from two starts, and keep the lower. Those have 7 to 35 images between their ends, whatever number the run has set, and springs of 5 eV/Å². FIRE moves them whole for up to 250 steps, and only then do their top images climb, by BFGS. They are given up 220 minutes into the search, and in this potential the search's other two limits on time are 180 minutes longer than usual. Within one search, any second potential only recalculates the energies, with no atom moved, and its figures aren't given here."]}, "run_times": {"this_calculation": ["The learned potential PET-OMat, relaxations and nudged elastic bands for an interstitial's hops, then single points of the smaller cell in MACE-MPA-0 (46 atoms, at least 3 paths, minima and saddles relaxed again with 271 atoms): 5.1 min on 16 vCPUs (AMD EPYC)."]}}